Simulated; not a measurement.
{"formula": "K3AgCu2Br8", "space_group": "P-3m1", "property": "magnetic ground state among collinear orders", "method": {"name": "r²SCAN+rVV10", "program": "dft", "known_error": "On oxides and halides that come out as metals without a U in our tests, it told rightly whether a magnet has a net moment or is an antiferromagnet in 25 of 44, and gave moments to 32 of 38 that have no magnetic order. Its competing phases and elements may have used any of our builds. Put on one zero, their energies agreed within 0.13 meV per atom in nine of ten, but about one magnetic run in fifty ended in another state."}, "notes": ["The moments are spins alone, and a site's is that within a sphere whose radius is about 0.4 of its atom's shortest bond.", "A label such as Br1 counts that element's sites, in the structure's order.", "r²SCAN binds monovalent Cu in halides too weakly against divalent Cu and the metal, by 0.3 to 0.5 eV for each Cu atom in our tests against measurement. So it makes the real CuCl, CuBr and CuI unstable, and halides with less Cu too stable.", "Without a U, r²SCAN+rVV10 can turn an insulating oxide or halide with moments into a metal.", "r²SCAN+rVV10 can give a metal moments that are too large, or that the real one lacks, and can choose the wrong order."], "caution": "Some of these results are doubtful; see the notes after them.", "structure": {"cell": {"a": 7.274, "c": 9.269}, "sites": [["K", "1a", 0, 0, 0], ["K", "2d", "1/3", "2/3", 0.3968], ["Ag", "1b", 0, 0, 0.5], ["Cu", "2d", "1/3", "2/3", 0.8136], ["Br", "2d", "1/3", "2/3", 0.0603], ["Br", "6i", 0.1667, 0.8333, 0.6861]], "relaxed_in": "r²SCAN+rVV10", "starting_structure": "a calculated one from the Alexandria database"}, "values": {"magnetic_order": "antiferromagnetic", "kind_of_order_is_decided_in_this_method": true, "net_moment_μB_per_formula_unit": 0.0, "site_moments_μB": {"Cu": [0.32, -0.32], "Br1": [0.04, -0.04], "Br2": [0.06, -0.06]}, "list_of_orders": [{"order": "spins opposed in none of the Cu–Cu pairs at 5.44 Å and all at 7.16 Å", "energy_meV_per_magnetic_atom": -18.0}, {"order": "the ground state's order (spins opposed in all of the Cu–Cu pairs at 5.44 Å and all at 7.16 Å)", "energy_meV_per_magnetic_atom": -17.8}, {"order": "spins opposed in 1/3 of the Cu–Cu pairs at 5.44 Å and 1/3 at 7.16 Å", "energy_meV_per_magnetic_atom": -3.6}, {"order": "no moments", "energy_meV_per_magnetic_atom": 0}]}, "ground_state": {"method": "r²SCAN+rVV10", "program": "dft", "energy_above_hull_meV_per_atom": 61}, "notes_on_the_results": {"notes": ["By their coarse meshes of k-points, the list's energies can be several meV off.", "Spins are opposed in all of the Cu–Cu pairs at 5.44 Å and in all at 7.17 Å. The spins form alternating (001) layers, 3.5 to 5.8 Å apart.", "This is the lowest state found from nine collinear starts. The list's distances and energies, per Cu, are from rougher runs with fewer k-points, on the structure relaxed from parallel spins. With the two compared states relaxed and with the full k-points, this state lies 16.4 meV per Cu below the state without moments. The order that is lowest in the list has no final run to set against this one, so the pattern of the opposed spins is in doubt.", "The ground state's Fermi level lies about 0.2 eV below a gap of about 2.7 eV, with 2 holes between them for every 14 atoms."]}}